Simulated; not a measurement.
{"step": "(CH3)2NNH2* → CH3N(CH2)NH2* + H*", "face": "Mo(110)", "about": "Part of a network of reactions for the thermal atomic layer deposition of Mo on itself. The slab was cut from the crystal at rev-vdW-DF2's lattice (a = 3.149 Å), and is 6.7 Å thick, with its lowest 50% of atoms held. In rev-vdW-DF2's tests of this slab with Cl, CO and an adatom, a finer k-mesh than the energies' moved an energy of adsorption by up to 0.03 eV (1.5%), a wider cell (where the site was the same) by 0.02 eV (0.8%), and more held layers by 0.02 eV (0.9%), where the percentages are of those energies' mean size. ", "method": "Plane-wave PAW DFT in our DFT code. rev-vdW-DF2 made the structures and vibrations, from starts that learned potentials proposed, and r²SCAN+rVV10, optB88-vdW and RPBE are single points on those structures. optB88-vdW is close kin to rev-vdW-DF2, so their agreement shows little, and RPBE has no dispersion, so it binds large fragments too weakly. A star marks what is adsorbed. Each fragment is alone in its cell on a clean face, where a film that grows is crowded and rough. Energies are electronic, with no zero-point energy unless they say so. The slab is Mo64, with its lowest 32 atoms held, in a cell of 1.12 nm² by 25 Å, with a dipole correction. Its k-mesh is 2×2 shifted for structures and 3×3 for energies, which are extrapolated from a Gaussian smearing of 0.2 eV. Each energy had a search for lower electronic states. rev-vdW-DF2's also tested for a magnet, and the other methods have spin only where it found one. Wavenumbers are with the slab held still, so by the reduced mass the stretch of a bond to one of its atoms is too low, by up to about half where that atom is much the lighter. Reactants and products are each at their lowest found, and apart, from runs that aren't among those timed here. Free molecules and solids were relaxed in rev-vdW-DF2 too, in cells and meshes of their own, and each method has one cutoff for them and the slab. Atoms count as bonded within 1.22 times the sum of their covalent radii plus 0.1 Å, and hollows of different stacking aren't told apart.", "search": "The learned potential PET-MAD began 18 scans and 40 guesses with the bonds half made, and refined the lowest, which it also tried at 24 other places. Another learned potential climbed from 32 copies of the lowest tops. DFT tried 3 of the lowest paths, and a lower one may exist. Moves between sites and conformers are taken to be faster than the step. One calculator jumped between all these structures, which is the likely cause of any warning on its trajectory's energy.", "known_errors": ["Against 15 barriers of small molecules on Ru, Rh, Ir and NiAl, derived from measurements (three are those of functionals that match molecular beams, one of them RPBE), the mean absolute error was 0.41 eV (46% of the mean size) in rev-vdW-DF2, 0.50 (55%) in r²SCAN+rVV10, 0.35 (39%) in optB88-vdW and 0.16 (18%) in RPBE. On average rev-vdW-DF2 put the 7 from the gas 0.56 eV (77%) too low, the 5 splittings on the surface 0.29 eV (31%) too low and the 3 recombinations 0.28 eV (22%) too high. In rev-vdW-DF2, 29 differences between them of over 0.2 eV (0.87 on average) were 58% off, and 86% had the right sign. So rev-vdW-DF2 missed our pass mark (0.2 eV and 25%, with differences under 50% off and 85% right in sign). RPBE met it. Trends between faces are barely tested. No measured case had a halogen, a precursor or a large ligand, or was on Mo or a silicide.", "A random 162 steps were searched again on PET-MAD alone, about three times as hard and from another seed. In rev-vdW-DF2 its top was over 0.1 eV lower (about 14% of a typical barrier) in 24, and that much higher in 11. Only 10 of the lower ones were converged saddles that lead to the products, and those were at most 0.5 eV lower.", "As a test of the program alone, VASP made r²SCAN+rVV10 single points on the same structures for 1099 steps of smaller fragments without spin. Its barriers differed from our DFT code's by a mean 0.004 eV (0.6% of their mean size), and by at most 0.03."], "outcome": "The top is a saddle that was converged on DFT's forces, with a negative curvature along its mode. DFT relaxations from its two sides gave the structures before and after it. Those could stop at 0.05 eV/Å, so either may be a shelf and no true minimum.", "top_above_the_reactants_eV": {"rev-vdW-DF2": 0.5, "r²SCAN+rVV10": 0.52, "optB88-vdW": 0.58, "RPBE": 0.63, "range": "0.13 eV, 23% of their mean size (0.08 eV without RPBE)"}, "top_above_the_free_molecule_eV": {"rev-vdW-DF2": -1.28, "r²SCAN+rVV10": -1.46, "optB88-vdW": -1.22, "RPBE": 0.02, "range": "1.48 eV, 149% of their mean size (0.24 eV without RPBE)", "signs": "too near zero to tell"}, "reaction_energy_eV": {"rev-vdW-DF2": -0.79, "r²SCAN+rVV10": -0.89, "optB88-vdW": -0.68, "RPBE": -0.56, "range": "0.33 eV, 45% of their mean size (0.21 eV without RPBE)", "signs": "agree"}, "rates": {"about": "By transition-state theory, at kT/h over the highest in free energy of the top and the two sides, with no tunnelling, diffusion or count of equivalent paths. Where two fragments meet, a constant is per site, and is to be multiplied by both coverages. The adsorbate's atoms vibrate harmonically on a rigid slab, with imaginary modes and those under 50 cm⁻¹ raised to that, which understates the entropy of what is loosely bound.", "°C": [200, 300, 400], "forward": {"rev-vdW-DF2_zero_point_change_to_the_top_eV": -0.16, "rev-vdW-DF2_prefactor_over_the_top_at_300_°C_per_s": "2.4e+12", "log10_rate_constant_per_s": {"rev-vdW-DF2": [8.8, 9.4, 9.9], "r²SCAN+rVV10": [8.5, 9.3, 9.8], "optB88-vdW": [7.9, 8.7, 9.3], "RPBE": [7.3, 8.2, 8.9], "range": [1.5, 1.2, 1.0], "range_without_RPBE": [0.9, 0.7, 0.6]}}, "backward": {"rev-vdW-DF2_zero_point_change_to_the_top_eV": 0.02, "rev-vdW-DF2_prefactor_over_the_top_at_300_°C_per_s": "8.4e+12", "log10_rate_constant_per_s": {"rev-vdW-DF2": [-1.0, 1.5, 3.2], "r²SCAN+rVV10": [-2.3, 0.4, 2.3], "optB88-vdW": [-0.8, 1.6, 3.3], "RPBE": [-0.1, 2.2, 3.8], "range": [2.2, 1.8, 1.5], "range_without_RPBE": [1.5, 1.2, 1.0]}}, "from_the_gas": {"about": "Of an ideal gas that is trapped at every collision, and then either leaves or takes this step, on 15 sites a nm².", "collisions_per_site_and_s_at_10_Pa": [10000.0, 9500.0, 8700.0], "log10_chance_per_collision": {"rev-vdW-DF2": [0.0, 0.0, 0.0], "r²SCAN+rVV10": [0.0, 0.0, 0.0], "optB88-vdW": [0.0, 0.0, 0.0], "RPBE": [-5.0, -5.0, -5.0], "range": [5.0, 5.0, 5.0], "range_without_RPBE": [0.0, 0.0, 0.0]}}}, "in_rev-vdW-DF2": {"apart": {"(CH3)2NNH2*": "N to 1 Mo (×2)", "CH3N(CH2)NH2*": "C to 3 Mo; N to 1 Mo (×2)", "H*": "H to 3 Mo"}, "along_the_path": {"before": {"eV_against_the_top_on_the_structures_mesh": -0.47, "parting_C6–H9_Å": 1.11, "bonded": "N to 1 Mo (×2)"}, "top": {"eV_against_the_top_on_the_structures_mesh": 0.0, "parting_C6–H9_Å": 1.43, "bonded": "N to 1 Mo (×2); C to 1 Mo; H to 1 Mo"}, "after": {"eV_against_the_top_on_the_structures_mesh": -0.97, "parting_C6–H9_Å": 2.54, "bonded": "N to 1 Mo (×2); C to 1 Mo; H to 3 Mo"}}, "at_the_top": {"bonds_to_the_slab_Å": {"N5–Mo(s)": [2.33], "C6–Mo(s)": [2.42], "H9–Mo(s)": [1.84], "N10–Mo(s)": [2.29]}, "own_bonds_Å": {"C1–N5": 1.48, "N5–C6": 1.47, "N5–N10": 1.47}, "bader_charge_e": -0.31, "bader_charges_e": {"C1": 0.28, "N5": -0.7, "C6": 0.08, "N10": -0.73}, "work_function_eV": {"clean": 4.84, "with_it": 3.62}, "d_band_centre_of_the_bonded_atoms_when_clean_eV": -0.21, "largest_move_of_a_slab_atom_Å": 0.13, "wavenumbers_cm-1": "1089i 118 123 151 197 264 293 323 440 466 499 568 664 740 779 925 1000 1051 1086 1116 1146 1195 1274 1378 1394 1419 1434 1535 1665 2871 2900 2975 2997 3040 3197 3295", "structure_Å": "C1 0.00 0.00 3.40; H2 -0.09 1.09 3.28; H3 -1.01 -0.44 3.36; H4 0.49 -0.26 4.35; N5 0.78 -0.54 2.26; C6 0.95 -2.00 2.34; H7 -0.04 -2.47 2.45; H8 1.55 -2.28 3.23; H9 2.06 -2.25 1.48; N10 2.12 0.05 2.21; H11 2.01 1.06 2.39; H12 2.71 -0.35 2.97; Mo(s) 0.02 -0.12 0.09; Mo(s) 1.02 -2.75 0.05; Mo(s) 2.89 -0.18 0.07"}}, "notes": ["No barrier was sought between the gas and its adsorbed state."], "run_times": ["a search for a fragment's poses with the learned potential PET-MAD (76 atoms): 251 s on 16 vCPUs (AMD EPYC).", "a search for a step's saddles with the learned potential PET-MAD (76 atoms): 519 s on 16 vCPUs (AMD EPYC).", "rev-vdW-DF2 search for a saddle and its ends in our DFT code, with the learned potential PET-MAD choosing the steps (76 atoms): 1,019 s on 16 vCPUs (AMD EPYC).", "rev-vdW-DF2 relaxation of a slab in our DFT code (64 atoms): 29 s on 16 vCPUs (AMD EPYC).", "rev-vdW-DF2 single point on a slab in our DFT code, with a search for lower electronic states, 3 runs (64 to 76 atoms): 20 to 357 s each on 16 vCPUs (AMD EPYC).", "r²SCAN+rVV10 single point on a slab in our DFT code, with a search for lower electronic states, 2 runs (64 to 76 atoms): 166 to 225 s each on 16 vCPUs (AMD EPYC).", "optB88-vdW single point on a slab in our DFT code, with a search for lower electronic states, 2 runs (64 to 76 atoms): 41 to 76 s each on 16 vCPUs (AMD EPYC).", "RPBE single point on a slab in our DFT code, with a search for lower electronic states, 2 runs (64 to 76 atoms): 45 to 54 s each on 16 vCPUs (AMD EPYC).", "searches for saddles and their ends with a learned potential, and not DFT (76 atoms): 21 s on one shared H100.", "rev-vdW-DF2 force constants of an adsorbate by finite differences in our DFT code, 2 runs (76 atoms): 605 to 803 s each on 16 vCPUs (AMD EPYC)."]}